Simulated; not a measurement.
{"material": "amorphous Si₅₀Na₃₅K₁₅ oxide", "nominal_atomic_percent": {"K": 6.67, "Na": 15.56, "O": 55.56, "Si": 22.22}, "how_its_cells_were_made": "The learned potential PET-MAD-S 1.6 cooled 6 melts of about 99 atoms (starting temperature 3500 to 3800 K) at 76 to 84 K/ps, with its pressure corrected to DFT's, to 45% of their starting temperature, and then to 300 K in a few ps. VASP, in r²SCAN+rVV10 without spin, then relaxed each glass's atoms and volume at 0 K. Springs kept the hot anions from pairing. So fast a quench leaves more disorder than a real glass has, and the composition may really crystallise or unmix.", "cell": "Number 4 of 6. One cell's values scatter about the glass's.", "atoms_in_the_cell": {"K": 6, "Na": 16, "O": 55, "Si": 22}, "structure": {"method": "A learned potential's quench, last relaxed in r²SCAN+rVV10 by our DFT code.", "cubic_cell_side_angstrom": 11.338, "positions_angstrom": {"K": [[4.21, 5.12, 5.86], [10.42, 7.6, 8.06], [5.23, 1.03, 4.99], [4.13, 10.17, 0.06], [2.73, 6.6, 2.82], [8.8, 4.04, 7.55]], "Na": [[3.58, 1.89, 8.02], [1.11, 4.23, 7.8], [1.45, 8.92, 5.53], [1.9, 1.5, 10.16], [7.25, 5.27, 4.38], [7.63, 9.3, 1.38], [7.44, 2.71, 3.05], [0.27, 1.08, 4.4], [1.33, 3.82, 1.79], [2.13, 3.22, 4.45], [7.9, 8.75, 4.39], [6.28, 0.74, 1.49], [10.86, 8.27, 3.42], [9.98, 2.44, 1.49], [9.26, 5.84, 1.6], [5.33, 3.14, 10.65]], "O": [[6.31, 10.38, 2.96], [5.7, 2.06, 7.61], [1.98, 8.02, 10.81], [9.27, 0.52, 4.44], [7.5, 8.16, 7.27], [10.84, 0.33, 2.28], [7.58, 1.05, 9.27], [1.13, 10.24, 3.55], [5.61, 8.81, 4.94], [2.29, 0.07, 1.84], [1.44, 10.7, 7.09], [3.17, 3.43, 9.65], [8.36, 0.97, 2.08], [11.13, 5.33, 9.31], [4.38, 7.92, 9.99], [3.85, 9.84, 6.64], [5.0, 7.49, 7.15], [1.59, 5.12, 5.74], [5.02, 8.09, 2.39], [11.1, 6.82, 0.23], [5.52, 2.9, 1.51], [6.71, 10.66, 11.12], [2.63, 1.0, 4.43], [7.51, 7.13, 2.69], [6.43, 6.5, 9.11], [10.94, 9.13, 10.28], [11.33, 3.03, 3.49], [9.35, 11.21, 10.91], [10.34, 4.71, 5.48], [5.4, 5.49, 2.33], [2.72, 6.1, 9.02], [8.96, 4.28, 3.18], [3.24, 7.64, 5.17], [11.24, 7.35, 5.6], [6.94, 5.67, 6.62], [3.29, 4.02, 2.74], [1.31, 1.97, 7.87], [10.7, 0.8, 6.5], [8.29, 9.84, 9.08], [0.61, 11.25, 0.09], [8.12, 1.37, 6.69], [5.6, 3.56, 4.09], [0.56, 9.08, 1.41], [1.78, 5.11, 11.21], [3.77, 10.07, 3.55], [8.87, 10.17, 6.47], [11.09, 0.11, 8.96], [6.3, 7.07, 0.35], [4.51, 5.4, 10.72], [0.02, 5.69, 3.53], [3.24, 11.13, 9.02], [6.53, 10.8, 7.42], [9.22, 9.71, 2.87], [10.72, 4.25, 0.49], [2.35, 8.64, 8.32]], "Si": [[0.1, 5.28, 10.87], [6.1, 6.88, 2.0], [4.35, 8.41, 5.95], [5.43, 6.72, 10.37], [0.53, 0.63, 7.62], [0.46, 8.25, 0.02], [0.75, 10.73, 1.77], [4.89, 3.87, 2.66], [10.4, 4.28, 3.85], [6.48, 6.88, 7.49], [6.88, 1.06, 7.78], [2.81, 10.16, 7.86], [7.73, 9.72, 7.57], [9.22, 0.38, 6.02], [2.54, 11.1, 3.47], [9.3, 11.3, 2.84], [5.22, 9.36, 3.42], [0.27, 5.84, 5.24], [3.02, 4.91, 10.16], [7.89, 11.03, 10.17], [10.81, 10.77, 10.39], [2.84, 7.65, 9.48]]}}, "density": {"method": "The volume that VASP's r²SCAN+rVV10 gave after the learned potential's quench.", "known_error": "It was 4% from the measured density (root mean square) in 45 oxide glasses and dense films.", "g_per_cm3": 2.39}, "thermal_conductivity": {"method": "Calculated by the harmonic theory of Allen and Feldman, in r²SCAN+rVV10 without spin, by our plane-wave PAW DFT code. That relaxed the cell's atoms again at its volume, to 0.003 eV/Å, and found its force constants by perturbation theory, at 500 eV and Γ. They were interpolated to 4×4×4 wavevectors, with the long-ranged forces of the Born charges. A mode's diffusivity sums its couplings to the others by the heat flux, and we gave that sum's delta function a Gaussian's standard deviation of 1.2 meV, which is four spacings of the lower half of the modes. The modes have Bose–Einstein statistics, and the structure is frozen at every temperature. Anharmonicity, the long free paths of sound waves, any electrons' heat and a film's interfaces are left out.", "known_error": "It usually reads low, and it failed its check on films. For about 55 bulk oxide glasses at room temperature, it gave a median 0.8 of the measured value, and 0.65 to 1.1 for eight in ten. About a quarter of those were measured as diffusivities, which we multiplied by our own heat capacities. For 19 oxide and nitride films the median was 0.8 too, but that range was 0.5 to 1.6, and it predicted the changes between one laboratory's films no better than assuming none. In–Zn and In–Ga–Zn oxides read 0.45 to 0.75, and no oxide of Hf or Zr could be checked. Other temperatures are nearly unchecked, and the cold values can be much lower still, as Si₃N₄'s was at 100 K.", "at_300_k_w_per_m_k": 0.651, "along_x_y_and_z_at_300_k_w_per_m_k": [0.688, 0.559, 0.707], "by_temperature_w_per_m_k": {"100 K": 0.397, "150 K": 0.507, "200 K": 0.574, "250 K": 0.619, "300 K": 0.651, "400 K": 0.694, "500 K": 0.721, "600 K": 0.738}}, "dielectric_response": {"method": "Perturbation theory in r²SCAN+rVV10 by our DFT code, on a shifted 2×2×2 mesh, with the ions' part from the harmonic modes at Γ. One soft mode can dominate that part in a cell.", "known_error": "These weren't themselves checked against measurements. In 356 oxide cells both constants were a median 2% above those of a method in VASP, whose static constant erred by about 25% against measured oxides. That one was 1.6 to 1.8 times too high for five of nine films with much La or Zr, and only 0.4 to 0.6 of the four highest measured constants, those of Nb₂O₅, SrTa₂O₆, LaLuO₃ and a bismuth borate.", "electronic_dielectric_constant": 2.24, "static_dielectric_constant": 6.35, "mean_born_charges_e": {"K": 1.16, "Na": 1.04, "O": -1.59, "Si": 2.91}}, "run_times": ["r²SCAN+rVV10 relaxation, perturbation theory with a field and Allen–Feldman sums in our DFT code (99 atoms): 459 s on 16 vCPUs (AMD EPYC)."]}